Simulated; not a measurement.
{"formula": "SnGeSi2", "space_group": "I-42d", "property": "orbital make-up of the electronic states", "method": {"name": "r²SCAN, with Löwdin's projections of the states", "program": "our DFT code", "known_error": "In our tests on 61 crystals, our DFT code and VASP agreed within 0.05 eV on a centre and 1 point on a share nine times in ten, but another choice of orbitals often changes a share by 10 to 60% of itself, and typically moves a centre by 0.1 eV, or by 0.3 for an early metal's d and 0.7 for a metal's p."}, "notes": ["Our DFT code projects the states on free atoms' orbitals, made orthogonal by Löwdin's method, and our own script averages over energy, so counts and shares are approximate.", "A shell's centre is the mean energy of the middle 80% of its filled states, over all its element's atoms, and its marks are the means around their 10% and 90% points. Its count includes its share of the bonds, so a formally empty shell has one too.", "Energies are from the valence-band top, and states are counted down to −17 eV. A shell may have gaps between its marks, so its centre is a mean and needn't be a level. Weight in a distant band can pull a mark far out, and the centre too.", "The shares of the highest filled and the lowest empty state are means over any states that are degenerate with them. Those within 0.3 eV can differ, since a flatter band nearby can outweigh that state.", "The rest of the states lies in shells that aren't named, such as most elements' outer s, or in no orbital, as between the atoms.", "These states are calculated without spin–orbit coupling, which would split Sn 5p."], "structure": {"cell": {"a": 5.788, "c": 11.509}, "sites": [["Sn", "4a", 0, 0, 0], ["Ge", "4b", 0, 0, 0.5], ["Si", "8d", 0.2765, 0.25, 0.125]], "relaxed_in": "r²SCAN", "starting_structure": "a calculated one from the Alexandria database"}, "values": {"filled_shells": {"Sn 5s": {"electrons_per_atom": 1.3, "centre_eV": -8.03, "lower_mark_eV": -10.6, "upper_mark_eV": -4.3}, "Sn 5p": {"electrons_per_atom": 2.6, "centre_eV": -3.4, "lower_mark_eV": -8.4, "upper_mark_eV": -1.2}, "Ge 4s": {"electrons_per_atom": 1.3, "centre_eV": -9.55, "lower_mark_eV": -11.6, "upper_mark_eV": -5.1}, "Ge 4p": {"electrons_per_atom": 2.8, "centre_eV": -3.91, "lower_mark_eV": -8.5, "upper_mark_eV": -1.5}, "Si 3p": {"electrons_per_atom": 2.8, "centre_eV": -3.47, "lower_mark_eV": -8.5, "upper_mark_eV": -1.2}}, "shares_within_0.3_eV_of_the_valence_band_top_percent": {"Si 3p": 53, "Sn 5p": 23, "Ge 4p": 21, "the rest": 3}, "shares_within_0.3_eV_of_the_conduction_band_bottom_percent": {"Si 3p": 34, "Sn 5p": 15, "Ge 4p": 11, "Sn 5s": 10, "Ge 4s": 7, "the rest": 24}, "shares_of_the_highest_filled_state_percent": {"Si 3p": 54, "Sn 5p": 22, "Ge 4p": 21, "the rest": 3}, "shares_of_the_lowest_empty_state_percent": {"Si 3p": 33, "Sn 5p": 16, "Ge 4p": 12, "Sn 5s": 11, "Ge 4s": 5, "the rest": 24}}, "ground_state": {"method": "r²SCAN", "program": "our DFT code", "energy_above_hull_meV_per_atom": 99, "magnetic_order": "none"}, "notes_on_the_results": {"notes": ["The remaining notes are on the crystal's structure and ground state.", "At its size, the gap in r²SCAN is typically 20 to 40% too narrow, by our tests, and can be under half the real one."]}, "run_times": {"this_property": ["Our DFT code, r²SCAN single point with density of states (8 atoms, 6×6×6 k-mesh, 11×11×11 k-mesh for the density of states): 14 s on 16 vCPUs (AMD EPYC)."]}}